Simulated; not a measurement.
{"layers_of": "H", "formula": "H", "series": "Only the coverage changes.", "face": "β-Mo₂N(001)", "about": "Part of a network of reactions for the thermal atomic layer deposition of Mo2N on itself. The slab was cut from the crystal at rev-vdW-DF2's lattice (a = 4.244, c = 7.987 Å), and is 10.3 Å thick, with its lowest 67% of atoms held and Mo and N outermost. In rev-vdW-DF2 it had the lowest surface energy of 12 endings with the film's own formula, of 8 low-index faces that aren't polar, each in its smallest cell. In rev-vdW-DF2's tests of this slab with Cl, CO and an adatom, a finer k-mesh than the energies' moved an energy of adsorption by up to 0.03 eV (1.3%), a wider cell (where the site was the same) by 0.01 eV (0.4%), and more held layers by 0.01 eV (0.6%), where the percentages are of those energies' mean size. In rev-vdW-DF2 3.5% of the bulk crystal's phonon modes are imaginary, down to 125i cm⁻¹, so it may distort, though this slab didn't. By that functional's static energies this ending would take up more N wherever the film is stable, so a lone fragment here binds to a face that would probably be partly covered. Vibrations are taken on a rigid slab, so by the reduced mass the stretch of a bond to one of its N, other than H's, can be a quarter or more too low. The film is taken to be this form of the crystal, though it may grow in another, or be amorphous.", "method": "Plane-wave PAW DFT in our DFT code. rev-vdW-DF2 made the structures and vibrations, from starts that learned potentials proposed, and r²SCAN+rVV10, optB88-vdW and RPBE are single points on those structures. optB88-vdW is close kin to rev-vdW-DF2, so their agreement shows little. RPBE has no dispersion, so it binds large fragments too weakly, to the slab and to each other. A star marks what is adsorbed. Energies are electronic, with no zero-point energy unless they say so. PET-MAD ran with D3 dispersion. The slab is Mo72N36, with its lowest 72 atoms held, in a cell of 1.08 nm² by 25 Å, with a dipole correction. Its k-mesh is 2×2 shifted for structures and 3×3 shifted for energies, which are extrapolated from a Gaussian smearing of 0.2 eV. Each energy had a search for lower electronic states. rev-vdW-DF2's also tested for a magnet, and the other methods have spin only where it found one. Each layer is the lowest that was found with every copy whole and touching the slab, and with no atom of the slab over about 1.8 Å from its site. It has to repeat with the cell, so an order that doesn't fit is missed. Copies may not come within bonding distance, of about 1.25 single bonds, except by metal, Si or B atoms, or as bare P. Nothing here tests a layer against breaking up, or against a compound of the film.", "known_errors": ["Against 9 binding energies of H, O and small molecules on Ru, Rh and Ir, derived from measurements, the mean absolute error was 0.33 eV (29% of the mean size) in rev-vdW-DF2, 0.49 (43%) in r²SCAN+rVV10, 0.33 (29%) in optB88-vdW and 0.29 (25%) in RPBE. In rev-vdW-DF2, all of them were too strong. RPBE's error is mostly that of NH₃ and two alkanes, which it binds too weakly or not at all. In rev-vdW-DF2, 7 differences between them of over 0.2 eV (0.61 on average) were 25% off, and 100% had the right sign. So rev-vdW-DF2 missed our pass mark (0.2 eV and 25%, with differences under 50% off and 85% right in sign). Trends between faces are barely tested. No measured case had a halogen, a precursor or a large ligand, or was on Mo or a compound.", "Against the 7 densest layers seen in vacuum on Ru and Rh, the mean absolute error was 0.10 of a layer (17% of the mean size) in rev-vdW-DF2, 0.14 (23%) in r²SCAN+rVV10, 0.10 (17%) in optB88-vdW and 0.08 (14%) in RPBE. Ours end where one more molecule binds by under 30 kT, partly at assumed temperatures, and Cl's and Br's were 56% and 31% too dense in rev-vdW-DF2, though slow sticking may limit the measured ones. Against 2 measured falls of binding with coverage on Ru, the mean absolute error was 0.18 eV (41% of the mean size) in rev-vdW-DF2, 0.15 (34%) in r²SCAN+rVV10, 0.18 (40%) in optB88-vdW and 0.07 (16%) in RPBE. So rev-vdW-DF2 met our pass mark (20% in the layers, and 0.2 eV and 50% in the falls). No measured case was of a large ligand, or on Mo or a compound.", "For 42 random fragments and faces, a search twice as long from another seed differed by 0.010 eV a copy on average over 216 counts (4% of their mean change with coverage), and 0.24 at worst, where no atom of the slab had moved by over 0.8 Å. Where one had, it was 0.037 eV a copy on average over 69 counts (11% of their mean change with coverage), and 0.23 at worst.", "In 54 random cases with no spin in the narrower cells, VASP's r²SCAN+rVV10 gave the changes in a copy's mean energy with coverage within 0.011 eV of this program's on average (2.4% of their mean size), and 0.05 eV at worst."], "search": "At each count the learned potential PET-MAD began 64 to 96 relaxations, of ordered and random arrangements and of changes to the lowest. Another learned potential also ranked the lowest, with short anneals. DFT relaxed up to 4 of each count, and a lower one may exist.", "reaction": "½ H2(g) → H*", "how_to_read": "A further copy's energy is the mean for those added since the row before. Structures have z from the clean slab's highest atom. Only the last listed copy vibrates, with everything else still, and it needn't be a typical one.", "clean_face_in_rev-vdW-DF2": {"sides_Å": [[12.0, 0.0], [-3.0, 9.0]], "repeats_of_its_smallest_cell": 6, "work_function_eV": 4.15, "highest_atoms_Å": "Mo 4.51 4.50 -2.17; Mo 7.51 1.50 -2.17; Mo -1.49 4.50 -2.17; Mo 1.51 1.50 -2.17; Mo 1.51 7.50 -2.16; Mo 7.51 7.50 -2.17; N 6.01 6.00 -2.27; N 9.01 3.00 -2.27; N 0.01 6.00 -2.27; N 3.01 3.00 -2.27; N 6.01 0.00 -2.26; N 0.01 0.00 -2.27; Mo 7.51 4.50 -2.06; Mo 10.51 1.50 -2.06; Mo 1.51 4.50 -2.06; Mo 4.51 1.50 -2.06; Mo 4.51 7.50 -2.06; Mo -1.49 7.50 -2.06; Mo 6.01 3.00 -0.35; Mo 9.01 0.00 -0.34; Mo 0.01 3.00 -0.35; Mo 3.01 0.00 -0.35; Mo 3.01 6.00 -0.34; Mo 9.01 6.00 -0.34; N 4.51 4.50 0.00; N 7.51 1.50 0.00; N -1.49 4.50 0.00; N 1.51 1.50 0.00; N 1.51 7.50 0.00; N 7.51 7.50 0.00; Mo 6.01 6.00 -0.27; Mo 9.01 3.00 -0.27; Mo 0.01 6.00 -0.27; Mo 3.01 3.00 -0.27; Mo 6.01 0.00 -0.27; Mo 0.01 0.00 -0.27"}, "layers": [{"copies": 1, "per_nm²": 0.9, "each_further_copy_eV": {"rev-vdW-DF2": -0.47, "r²SCAN+rVV10": -0.49, "optB88-vdW": -0.4, "RPBE": -0.29, "range": "0.20 eV, 48% of their mean size (0.09 eV without RPBE)", "signs": "agree"}, "in_rev-vdW-DF2": {"copies_by_their_bonds": {"H to 4 Mo": 1}, "bonds_to_the_slab_Å": {"H–Mo": "2.12 to 2.15"}, "mean_bader_charge_e": -0.43, "work_function_eV": 4.16, "largest_move_of_a_slab_atom_Å": 0.04, "the_last_copy's_wavenumbers_cm-1": "561 649 739", "structure_Å": "H -1.49 7.50 0.10"}}, {"copies": 4, "per_nm²": 3.7, "each_further_copy_eV": {"rev-vdW-DF2": -0.44, "r²SCAN+rVV10": -0.46, "optB88-vdW": -0.37, "RPBE": -0.25, "range": "0.21 eV, 55% of their mean size (0.09 eV without RPBE)", "signs": "agree"}, "mean_of_all_copies_eV": {"rev-vdW-DF2": -0.45, "r²SCAN+rVV10": -0.47, "optB88-vdW": -0.38, "RPBE": -0.26}, "in_rev-vdW-DF2": {"copies_by_their_bonds": {"H to 4 Mo": 4}, "bonds_to_the_slab_Å": {"H–Mo": "2.08 to 2.16"}, "to_the_nearest_other_copy_Å": "4.11", "mean_bader_charge_e": -0.44, "work_function_eV": 4.18, "largest_move_of_a_slab_atom_Å": 0.07, "the_last_copy's_wavenumbers_cm-1": "598 697 722", "structure_Å": "H 10.48 1.44 0.05; H 4.48 1.44 0.05; H -1.46 7.57 0.05; H 4.54 7.57 0.05"}}, {"copies": 6, "per_nm²": 5.6, "each_further_copy_eV": {"rev-vdW-DF2": -0.35, "r²SCAN+rVV10": -0.36, "optB88-vdW": -0.28, "RPBE": -0.17, "range": "0.19 eV, 66% of their mean size (0.08 eV without RPBE)", "signs": "agree"}, "mean_of_all_copies_eV": {"rev-vdW-DF2": -0.41, "r²SCAN+rVV10": -0.43, "optB88-vdW": -0.34, "RPBE": -0.23}, "in_rev-vdW-DF2": {"copies_by_their_bonds": {"H to 5 Mo": 6}, "bonds_to_the_slab_Å": {"H–Mo": "2.13 to 2.15"}, "to_the_nearest_other_copy_Å": "4.24", "mean_bader_charge_e": -0.44, "work_function_eV": 4.2, "largest_move_of_a_slab_atom_Å": 0.07, "the_last_copy's_wavenumbers_cm-1": "644 664 683", "structure_Å": "H 4.51 7.50 0.02; H 1.51 4.50 0.02; H 10.51 1.50 0.02; H 4.51 1.50 0.03; H -1.49 7.50 0.02; H 7.51 4.50 0.02"}}, {"copies": 8, "per_nm²": 7.4, "each_further_copy_eV": {"rev-vdW-DF2": -0.34, "r²SCAN+rVV10": -0.47, "optB88-vdW": -0.33, "RPBE": -0.23, "range": "0.24 eV, 70% of their mean size (0.14 eV without RPBE)", "signs": "agree"}, "mean_of_all_copies_eV": {"rev-vdW-DF2": -0.4, "r²SCAN+rVV10": -0.44, "optB88-vdW": -0.34, "RPBE": -0.23}, "in_rev-vdW-DF2": {"copies_by_their_bonds": {"H to 4 Mo": 4, "H to 1 Mo": 2, "H to 5 Mo": 2}, "bonds_to_the_slab_Å": {"H–Mo": "1.73 to 2.15"}, "to_the_nearest_other_copy_Å": "2.56 to 4.25", "mean_bader_charge_e": -0.4, "work_function_eV": 4.49, "largest_move_of_a_slab_atom_Å": 0.11, "the_last_copy_is_bonded": "H to 4 Mo", "the_last_copy's_wavenumbers_cm-1": "657 687 781", "structure_Å": "H 4.55 7.55 -0.02; H -1.45 7.55 -0.02; H 0.01 9.00 1.50; H 6.01 9.00 1.50; H 7.51 4.50 0.01; H 1.51 4.50 0.01; H 4.47 1.45 -0.02; H 10.48 1.45 -0.02"}}, {"copies": 12, "per_nm²": 11.1, "each_further_copy_eV": {"rev-vdW-DF2": -0.25, "r²SCAN+rVV10": -0.37, "optB88-vdW": -0.23, "RPBE": -0.11, "range": "0.26 eV, 108% of their mean size (0.14 eV without RPBE)", "signs": "agree"}, "mean_of_all_copies_eV": {"rev-vdW-DF2": -0.35, "r²SCAN+rVV10": -0.42, "optB88-vdW": -0.31, "RPBE": -0.19}, "in_rev-vdW-DF2": {"copies_by_their_bonds": {"H to 5 Mo": 6, "H to 1 Mo": 6}, "bonds_to_the_slab_Å": {"H–Mo": "1.73 to 2.14"}, "to_the_nearest_other_copy_Å": "2.60", "mean_bader_charge_e": -0.36, "work_function_eV": 5.29, "largest_move_of_a_slab_atom_Å": 0.08, "the_last_copy_is_bonded": "H to 1 Mo", "the_last_copy's_wavenumbers_cm-1": "527 634 1732", "structure_Å": "H 1.51 4.50 -0.05; H 7.51 4.50 -0.05; H 3.01 6.00 1.46; H 9.01 0.00 1.46; H 10.51 1.50 -0.05; H 9.01 6.00 1.46; H 4.51 1.50 -0.05; H -1.49 7.50 -0.05; H 4.51 7.50 -0.05; H 0.01 3.00 1.46; H 6.01 3.00 1.46; H 0.01 9.00 1.46"}}, {"copies": 14, "per_nm²": 13.0, "each_further_copy_eV": {"rev-vdW-DF2": 0.02, "r²SCAN+rVV10": -0.01, "optB88-vdW": 0.0, "RPBE": 0.18, "range": "0.19 eV, of values near zero (0.03 eV without RPBE)", "signs": "too near zero to tell"}, "mean_of_all_copies_eV": {"rev-vdW-DF2": -0.29, "r²SCAN+rVV10": -0.36, "optB88-vdW": -0.26, "RPBE": -0.14}, "in_rev-vdW-DF2": {"copies_by_their_bonds": {"H to 1 Mo": 8, "H to 5 Mo": 6}, "bonds_to_the_slab_Å": {"H–Mo": "1.72 to 2.15"}, "to_the_nearest_other_copy_Å": "2.54 to 2.64", "mean_bader_charge_e": -0.34, "work_function_eV": 5.72, "largest_move_of_a_slab_atom_Å": 0.1, "the_last_copy_is_bonded": "H to 1 Mo", "the_last_copy's_wavenumbers_cm-1": "540 645 1778", "structure_Å": "H 6.05 3.06 1.45; H 10.53 1.49 -0.04; H 8.98 5.94 1.45; H 0.04 3.06 1.45; H 6.01 9.00 1.44; H 12.01 0.00 1.55; H 6.01 0.00 1.55; H 4.53 1.49 -0.04; H -1.50 7.51 -0.04; H 1.51 4.50 -0.05; H 4.50 7.51 -0.04; H 2.98 5.94 1.45; H 7.51 4.50 -0.05; H 3.01 0.00 1.44"}}, {"copies": 18, "per_nm²": 16.7, "each_further_copy_eV": {"rev-vdW-DF2": 0.2, "r²SCAN+rVV10": 0.19, "optB88-vdW": 0.19, "RPBE": 0.34, "range": "0.15 eV, 65% of their mean size (0.01 eV without RPBE)", "signs": "agree"}, "mean_of_all_copies_eV": {"rev-vdW-DF2": -0.18, "r²SCAN+rVV10": -0.24, "optB88-vdW": -0.16, "RPBE": -0.03}, "in_rev-vdW-DF2": {"copies_by_their_bonds": {"H to 1 Mo": 9, "H to 4 Mo": 3, "H to 2 Mo": 2, "H to 3 Mo": 2, "H to 1 N": 1, "H to 5 Mo": 1}, "bonds_to_the_slab_Å": {"H–Mo": "1.71 to 2.17", "H–N": "1.03"}, "to_the_nearest_other_copy_Å": "1.88 to 2.60", "mean_bader_charge_e": -0.28, "work_function_eV": 5.9, "largest_move_of_a_slab_atom_Å": 0.63, "the_last_copy_is_bonded": "H to 1 Mo", "the_last_copy's_wavenumbers_cm-1": "559 586 1776", "structure_Å": "H 7.50 7.44 1.65; H 6.30 4.48 1.06; H 1.50 4.50 -0.05; H 4.53 1.28 -0.13; H 10.51 1.44 -0.01; H 7.76 4.48 -0.13; H 0.05 5.97 1.54; H 9.15 5.84 1.46; H 9.01 2.99 1.56; H 0.10 0.07 1.58; H 3.05 0.09 1.42; H 4.54 2.76 1.05; H -1.50 7.49 -0.01; H 0.07 3.00 1.43; H 8.90 0.08 1.50; H 5.99 0.04 1.56; H 4.55 7.53 -0.02; H 3.09 5.95 1.39"}}, {"copies": 22, "per_nm²": 20.4, "each_further_copy_eV": {"rev-vdW-DF2": 0.2, "r²SCAN+rVV10": 0.15, "optB88-vdW": 0.22, "RPBE": 0.35, "range": "0.20 eV, 87% of their mean size (0.07 eV without RPBE)", "signs": "agree"}, "mean_of_all_copies_eV": {"rev-vdW-DF2": -0.11, "r²SCAN+rVV10": -0.17, "optB88-vdW": -0.09, "RPBE": 0.04}, "in_rev-vdW-DF2": {"copies_by_their_bonds": {"H to 1 Mo": 12, "H to 3 Mo": 3, "H to 2 Mo": 3, "H to 1 N": 2, "H to 4 Mo": 2}, "bonds_to_the_slab_Å": {"H–Mo": "1.70 to 2.16", "H–N": "1.02 to 1.04"}, "to_the_nearest_other_copy_Å": "1.66 to 2.66", "mean_bader_charge_e": -0.22, "work_function_eV": 5.94, "largest_move_of_a_slab_atom_Å": 0.69, "the_last_copy_is_bonded": "H to 1 Mo", "the_last_copy's_wavenumbers_cm-1": "542 602 1803", "structure_Å": "H 10.58 1.55 -0.08; H 7.50 4.44 -0.10; H 9.03 5.93 1.45; H 0.01 2.98 1.40; H 5.93 9.07 1.40; H 6.18 2.89 1.43; H 0.02 6.02 1.56; H 8.97 9.04 1.55; H 9.62 7.49 0.78; H 6.22 5.73 1.54; H 5.96 0.07 1.54; H 7.40 7.20 1.06; H 1.48 4.48 -0.07; H 4.48 7.88 -0.20; H 4.45 4.33 1.69; H -0.54 7.57 0.89; H 4.43 1.48 -0.01; H 4.43 6.60 1.01; H 2.79 2.84 1.54; H 2.68 5.98 1.54; H 9.03 2.99 1.53; H 3.00 0.02 1.48"}}, {"copies": 24, "per_nm²": 22.2, "each_further_copy_eV": {"rev-vdW-DF2": 0.45, "r²SCAN+rVV10": 0.4, "optB88-vdW": 0.48, "RPBE": 0.54, "range": "0.14 eV, 30% of their mean size (0.08 eV without RPBE)", "signs": "agree"}, "mean_of_all_copies_eV": {"rev-vdW-DF2": -0.07, "r²SCAN+rVV10": -0.12, "optB88-vdW": -0.05, "RPBE": 0.08}, "in_rev-vdW-DF2": {"copies_by_their_bonds": {"H to 1 Mo": 11, "H to 2 Mo": 5, "H to 1 N": 4, "H to 3 Mo": 3, "H to 4 Mo": 1}, "bonds_to_the_slab_Å": {"H–Mo": "1.71 to 2.17", "H–N": "1.02 to 1.05"}, "to_the_nearest_other_copy_Å": "1.72 to 2.52", "mean_bader_charge_e": -0.17, "work_function_eV": 5.37, "largest_move_of_a_slab_atom_Å": 0.68, "the_last_copy_is_bonded": "H to 1 N", "the_last_copy's_wavenumbers_cm-1": "902 961 3234", "structure_Å": "H 10.67 1.20 -0.22; H 6.06 5.93 1.54; H 4.52 6.49 0.85; H 10.53 2.56 0.97; H 5.96 0.14 1.60; H 9.52 7.44 0.88; H 8.95 5.87 1.43; H 2.99 5.94 1.42; H 1.62 7.80 1.07; H 5.96 3.02 1.42; H 7.52 4.61 -0.12; H 1.45 1.45 1.70; H 0.00 3.34 1.52; H 4.46 1.48 -0.10; H -0.63 7.54 0.77; H 3.18 0.01 1.49; H 0.02 5.97 1.55; H 4.27 4.24 1.03; H 2.91 3.15 1.56; H 1.32 4.40 -0.09; H 6.27 8.86 1.46; H 7.62 -0.75 0.80; H 11.73 -0.09 1.53; H 7.68 1.63 1.66"}}, {"copies": 25, "per_nm²": 23.1, "each_further_copy_eV": {"rev-vdW-DF2": 0.75, "r²SCAN+rVV10": 0.7, "optB88-vdW": 0.77, "RPBE": 0.9, "range": "0.20 eV, 26% of their mean size (0.07 eV without RPBE)", "signs": "agree"}, "mean_of_all_copies_eV": {"rev-vdW-DF2": -0.03, "r²SCAN+rVV10": -0.09, "optB88-vdW": -0.01, "RPBE": 0.11}, "in_rev-vdW-DF2": {"copies_by_their_bonds": {"H to 1 Mo": 12, "H to 1 N": 5, "H to 2 Mo": 3, "H to 4 Mo": 2, "H to 3 Mo": 2, "H to 5 Mo": 1}, "bonds_to_the_slab_Å": {"H–Mo": "1.70 to 2.17", "H–N": "1.02 to 1.05"}, "to_the_nearest_other_copy_Å": "1.75 to 2.54", "mean_bader_charge_e": -0.16, "work_function_eV": 5.51, "largest_move_of_a_slab_atom_Å": 0.67, "the_last_copy_is_bonded": "H to 1 Mo", "the_last_copy's_wavenumbers_cm-1": "423 786 1766", "structure_Å": "H 10.54 1.56 -0.08; H -3.05 9.00 1.54; H 6.04 8.93 1.44; H -0.08 3.08 1.37; H 7.39 7.20 0.98; H 1.56 1.68 1.13; H 9.59 7.44 0.77; H 7.55 1.59 1.63; H 4.47 7.96 -0.21; H 1.44 4.50 -0.10; H 7.52 4.45 -0.09; H 3.05 0.04 1.47; H -0.60 7.53 0.80; H 9.04 5.91 1.41; H 6.22 5.88 1.54; H 2.84 2.99 1.57; H 4.44 6.65 0.97; H 6.13 3.13 1.52; H 5.91 0.10 1.57; H 4.47 1.55 0.00; H 0.02 5.96 1.55; H 1.76 7.73 1.09; H 4.50 4.39 1.68; H 2.76 5.86 1.53; H 9.18 3.14 1.52"}}], "denser_layers": "The search stopped at our limit of 24 copies a nm². The last rows may lie past any real saturation.", "lower_structures": ["In rev-vdW-DF2, with 18 in the cell, a start in which two copies came within bonding distance ended 1.68 eV a cell lower, so that layer is at best metastable.", "In rev-vdW-DF2, with 22 in the cell, a start in which two copies came within bonding distance ended 1.45 eV a cell lower, so that layer is at best metastable.", "In rev-vdW-DF2, with 24 in the cell, a start in which two copies came within bonding distance ended 1.17 eV a cell lower, so that layer is at best metastable.", "In rev-vdW-DF2, with 25 in the cell, a start in which two copies came within bonding distance ended 1.00 eV a cell lower, so that layer is at best metastable."], "whether_the_methods_agree_on_further_copies": {"margin_eV": 0.05, "on_each_member's_sign": {"agree": 9, "disagree": 0, "too_close_to_tell": 1}, "on_each_pair's_order": {"agree": 39, "disagree": 0, "too_close_to_tell": 6}}, "run_times": ["a search for a fragment's layers with the learned potential PET-MAD (133 atoms): 3,630 s on 16 vCPUs (Intel Xeon).", "anneals by molecular dynamics, and relaxations with a learned potential, and not DFT, 10 runs (109 to 133 atoms): 90 to 147 s each on one shared H100.", "relaxations with a learned potential, and not DFT, 10 runs (109 to 133 atoms): 1 to 4 s each on one shared H100.", "rev-vdW-DF2 relaxation of a slab in our DFT code, 41 runs (108 to 133 atoms): 56 to 401 s each on 16 vCPUs (AMD EPYC, Intel Xeon).", "rev-vdW-DF2 single point on a slab in our DFT code, with a search for lower electronic states, 12 runs (108 to 133 atoms): 35 to 2,102 s each on 16 vCPUs (AMD EPYC, Intel Xeon).", "r²SCAN+rVV10 single point on a slab in our DFT code, with a search for lower electronic states, 11 runs (108 to 133 atoms): 210 to 627 s each on 16 vCPUs (AMD EPYC, Intel Xeon).", "optB88-vdW single point on a slab in our DFT code, with a search for lower electronic states, 11 runs (108 to 133 atoms): 59 to 247 s each on 16 vCPUs (AMD EPYC, Intel Xeon).", "RPBE single point on a slab in our DFT code, with a search for lower electronic states, 11 runs (108 to 133 atoms): 53 to 213 s each on 16 vCPUs (AMD EPYC, Intel Xeon).", "rev-vdW-DF2 force constants of an adsorbate by finite differences in our DFT code, 10 runs (109 to 133 atoms): 98 to 360 s each on 16 vCPUs (AMD EPYC, Intel Xeon)."]}